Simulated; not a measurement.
{"formula": "C10H14BrN3O2", "space_group": "Cc", "property": "relaxed structure and formation energy", "method": {"name": "r²SCAN+rVV10", "program": "dft", "known_error": "On molecular and organic crystals with hydrogen in our tests, none with a Hubbard U, it put 14 formation energies 0.1 eV per atom below their measured enthalpies, and made volumes 5% too small, on average. Its competing phases and elements may have used any of our builds. Put on one zero, their energies agreed within 0.13 meV per atom in nine of ten, but about one magnetic run in fifty ended in another state."}, "notes": ["The hull is built from a list of measured and predicted phases of these elements, in the same method. Most of those were relaxed by a learned potential and then loosely by DFT, which in a few left the potential's cell as it was.", "The formation energy leaves out zero-point energy, which matters with so much hydrogen, and in our tests those of compounds rich in N–H bonds lay 0.06 to 0.19 eV per atom below their measured enthalpies.", "The cohesive energy is relative to free atoms, and not to free molecules.", "An organic compound can lie far above the hull and still keep, since its bonds change only over high barriers.", "The groups are judged by their atoms' distances, and leave out bonds to metals.", "A label such as C1 counts that element's sites, in the structure's order.", "The formation energy is relative to graphite, H₂ molecules, O₂ molecules, N₂ molecules and solid Br₂.", "Our list of phases has no other structure of this formula, so none was compared.", "In a crystal of molecules, the gap in r²SCAN+rVV10 was typically 35 to 45% narrower than by G₀W₀ in our tests."], "values": {"formation_energy_eV_per_atom": -0.28, "energy_above_hull_meV_per_atom": 155, "cohesive_energy_eV_per_atom": 4.66, "band_gap_eV": 2.85, "gap_is_direct": false, "least_direct_gap_eV": 2.91, "density_g_per_cm3": 1.67, "volume_Å3_per_atom": 9.58, "magnetic_order": "none", "covalent_groups_of_non_metals_per_formula_unit": {"C10H10N3": 1, "H2O": 2}, "dimensions_of_bonding": 0, "is_polar": true, "nearest_neighbours_Å": {"H–O": 0.97, "H–N": 1.04, "C–H": 1.08, "C–N": 1.33, "H–Br": 2.3}, "neighbours": {"C1, C2, C5, C6, C7 and C10": "1 H at 1.08 Å and 2 C at 1.37 to 1.40 Å (C–C–C 118 to 121°)", "C3 and C4": "2 N at 1.33 to 1.39 Å and 1 C at 1.40 Å", "C8 and C9": "1 H at 1.08 to 1.09 Å, 1 N at 1.34 to 1.35 Å and 1 C at 1.37 to 1.38 Å (N–C–C 121 to 123°)", "H1, H2, H8, H9, H11, H12, H13 and H14": "1 C at 1.08 to 1.09 Å", "H3, H6 and H10": "1 O at 0.97 to 0.98 Å, facing 1 Br at 2.30 to 2.36 Å (O–H···Br 160 to 174°)", "H4": "1 N at 1.04 Å, facing 1 O at 1.69 Å (N–H···O 176°)", "H5": "1 O at 0.98 Å, facing 1 O at 1.72 Å (O–H···O 176°)", "H7": "1 N at 1.04 Å, facing 1 N at 1.80 Å (N–H···N 134°)", "O1 and O2": "2 H at 0.97 to 0.98 Å (105 to 109° apart)", "N1": "2 C at 1.33 and 1.34 Å (118° apart)", "N2 and N3": "1 H at 1.04 Å and 2 C at 1.35 to 1.39 Å (C–N–C 123 to 128°)", "Br": "3 H (1 at 2.30, 1 at 2.31 and 1 at 2.36 Å)"}, "lowest_mixture_of_other_formulas": [{"formula": "NH3·H2O", "space_group": "Pbca", "share_of_atoms": 0.467, "formation_energy_eV_per_atom": -0.675}, {"formula": "C", "share_of_atoms": 0.333}, {"formula": "NH4Br", "space_group": "P-43m", "share_of_atoms": 0.2, "formation_energy_eV_per_atom": -0.6, "structure_is_from": "the Materials Project"}], "energy_above_that_mixture_meV_per_atom": 155}, "structure": {"cell": {"a": 9.477, "b": 15.88, "c": 8.057, "beta": 108.61}, "sites": [["C", "4a", 0, 0.0003, 0], ["C", "4a", 0.004, 0.0881, 0.4954], ["C", "4a", 0.0653, 0.4957, 0.1953], ["C", "4a", 0.2841, 0.4944, 0.0933], ["C", "4a", 0.3474, 0.0772, 0.7991], ["C", "4a", 0.3535, 0.0104, 0.2911], ["C", "4a", 0.3916, 0.4584, 0.5478], ["C", "4a", 0.3967, 0.3682, 0.0394], ["C", "4a", 0.4535, 0.1234, 0.754], ["C", "4a", 0.4635, 0.0482, 0.2386], ["H", "4a", 0.0825, 0.0377, 0.9659], ["H", "4a", 0.0895, 0.1214, 0.4596], ["H", "4a", 0.1559, 0.2626, 0.7179], ["H", "4a", 0.1749, 0.4019, 0.6354], ["H", "4a", 0.1953, 0.2612, 0.5395], ["H", "4a", 0.211, 0.2152, 0.2687], ["H", "4a", 0.2073, 0.3779, 0.1199], ["H", "4a", 0.2638, 0.1092, 0.8414], ["H", "4a", 0.2746, 0.0499, 0.3274], ["H", "4a", 0.3635, 0.2236, 0.4152], ["H", "4a", 0.3879, 0.3903, 0.5514], ["H", "4a", 0.3888, 0.3003, 0.0397], ["H", "4a", 0.4542, 0.1917, 0.7584], ["H", "4a", 0.472, 0.1161, 0.2309], ["O", "4a", 0.1582, 0.2961, 0.6177], ["O", "4a", 0.2599, 0.2069, 0.3943], ["N", "4a", 0.0611, 0.4119, 0.2032], ["N", "4a", 0.1766, 0.4672, 0.6425], ["N", "4a", 0.2906, 0.4094, 0.0864], ["Br", "4a", 0.0991, 0.2206, 0.9699]], "relaxed_in": "r²SCAN+rVV10", "before_relaxation": {"source": "a measured one from the Crystallography Open Database", "space_group": "Cc", "cell": {"a": 9.586, "b": 16.145, "c": 8.181, "beta": 107.02}, "sites": [["C", "4a", 0, 0.0008, 0], ["C", "4a", 0.0027, 0.0852, 0.493], ["C", "4a", 0.0671, 0.496, 0.1969], ["C", "4a", 0.2862, 0.4943, 0.0929], ["C", "4a", 0.3513, 0.0764, 0.7989], ["C", "4a", 0.3582, 0.009, 0.2942], ["C", "4a", 0.393, 0.4585, 0.548], ["C", "4a", 0.3971, 0.3715, 0.0372], ["C", "4a", 0.4547, 0.1221, 0.7518], ["C", "4a", 0.4674, 0.047, 0.2423], ["H", "4a", 0.0736, 0.0318, 0.971], ["H", "4a", 0.0764, 0.1131, 0.4581], ["H", "4a", 0.149, 0.2626, 0.6891], ["H", "4a", 0.1848, 0.407, 0.6554], ["H", "4a", 0.1954, 0.2687, 0.5568], ["H", "4a", 0.2047, 0.2182, 0.2783], ["H", "4a", 0.2248, 0.382, 0.1114], ["H", "4a", 0.2766, 0.1032, 0.834], ["H", "4a", 0.288, 0.0416, 0.3266], ["H", "4a", 0.3563, 0.2235, 0.3919], ["H", "4a", 0.3909, 0.3997, 0.551], ["H", "4a", 0.3977, 0.3126, 0.0347], ["H", "4a", 0.4503, 0.1808, 0.7556], ["H", "4a", 0.4742, 0.1056, 0.2379], ["O", "4a", 0.1767, 0.2978, 0.6308], ["O", "4a", 0.256, 0.2099, 0.3852], ["N", "4a", 0.0624, 0.4137, 0.2003], ["N", "4a", 0.1784, 0.4671, 0.6424], ["N", "4a", 0.2912, 0.4117, 0.0849], ["Br", "4a", 0.0981, 0.2224, 0.967]]}}, "measured": ["Measured at 170 K: a = 9.586 Å, b = 16.145 Å, c = 8.181 Å and β = 107.02° (Journal of Materials Chemistry C, 2014; COD 7233867). The relaxed volume is 5.1% smaller. In the measured cell, the relaxed fractional coordinates put every atom but H within 0.17 Å of its measured place, and every H within 0.23 Å. A measured place of H is often rough, above all where it was found with X-rays, which hardly see H and put it too near the atom that it is bonded to."], "notes_on_the_results": {"notes": ["DFT reaches this structure both by itself and after a learned potential has taken the relaxation's first steps. No distortion of lower symmetry was looked for, except any that an order of spins or orbitals brings, so the crystal may be unstable against one.", "Its volume ends 5% smaller than in the measured structure from which it began. The calculation leaves out thermal and zero-point expansion.", "The strongest bonds, judged by their lengths, form separate C₁₀H₁₀N₃ and H₂O groups and single Br atoms, and the shortest contact between those is H–O at 1.69 Å. Between atoms other than H it is O–O at 2.70 Å.", "No moments survive from a start with parallel spins.", "The band gap is indirect, from the zone-boundary point k = (0, 1, 0) to the zone-boundary point k = (0.5, 0.5, 0). The least direct gap lies at the zone-boundary point k = (0, 1, 0). Here k is in the reciprocal axes of the conventional cell."]}, "run_times": {"relaxation_and_ground_state": ["The learned potential PET-MAD, first guess at the structure, which DFT may not use (60 atoms): 38 s on 4 vCPUs (AMD EPYC).", "r²SCAN+rVV10 single point, 2 runs (60 atoms, 3×3×3 k-mesh, spin-polarised): 16 to 21 s each on 16 vCPUs (AMD EPYC).", "r²SCAN+rVV10 relaxation, 4 runs (60 atoms): from 15 s (18 k-points, 5 steps) to 1.9 min (3×3×3 k-mesh, 13 steps) on 16 vCPUs, summing to 3.0 min.", "r²SCAN+rVV10 single point with band energies, 2 runs (60 atoms, 3×3×3 k-mesh): 18 s (bands at 20 k-points) and 27 s (bands at 48 k-points) on 16 vCPUs (AMD EPYC).", "Together these used 73 vCPU-minutes."]}}